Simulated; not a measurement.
{"formula": "Rb3Y2HfS6", "space_group": "C2/m", "property": "electric field gradients and quadrupole couplings", "method": {"name": "r²SCAN+rVV10", "program": "dft", "known_error": "In our tests on 74 crystals, 83 quadrupole couplings of various elements lay typically 10% from the measured ones, and within 25% four times in five, though small ones can be far off."}, "notes": ["The gradients are for atoms at rest. Vzz is the tensor's principal value of largest size. A coupling is the size of eQVzz/h, for the isotope's tabulated quadrupole moment Q (Stone, IAEA, INDC(NDS)-0833, 2021). A site's number counts its element's sites in the structure's order.", "Spin–orbit coupling is left out, which can move the gradients at and beside Hf. In our tests it moved some heavy elements' by next to nothing, and Bi's in Bi₂Se₃ by over half."], "caution": "Some of these results are doubtful; see the notes after them.", "values": {"sites": {"Rb1": {"Vzz_1e21_V_per_m2": -8.09, "asymmetry": 0.04, "Vzz_axis": "at 39° to its shortest bond (to S)", "isotope": "87Rb", "quadrupole_coupling_size_MHz": 26.1, "highest_NQR_line_MHz": 13.1}, "Rb2": {"Vzz_1e21_V_per_m2": -7.84, "asymmetry": 0.02, "Vzz_axis": "at 39° to its shortest bond (to S)", "isotope": "87Rb", "quadrupole_coupling_size_MHz": 25.3, "highest_NQR_line_MHz": 12.7}, "Y": {"Vzz_1e21_V_per_m2": 1.52, "asymmetry": 0.07}, "Hf": {"Vzz_1e21_V_per_m2": 1.2, "asymmetry": 0.69, "isotope": "177Hf", "quadrupole_coupling_size_MHz": 98.1, "highest_NQR_line_MHz": 20.0}, "S1": {"Vzz_1e21_V_per_m2": 1.75, "asymmetry": 0.14, "isotope": "33S", "quadrupole_coupling_size_MHz": 2.94, "highest_NQR_line_MHz": 1.47}, "S2": {"Vzz_1e21_V_per_m2": 1.67, "asymmetry": 0.22, "isotope": "33S", "quadrupole_coupling_size_MHz": 2.81, "highest_NQR_line_MHz": 1.41}}}, "structure": {"cell": {"a": 6.805, "b": 11.789, "c": 7.952, "beta": 106.62}, "sites": [["Rb", "2a", 0, 0, 0], ["Rb", "4g", 0, 0.3289, 0], ["Y", "4h", 0, 0.1662, 0.5], ["Hf", "2d", 0, 0.5, 0.5], ["S", "4i", 0.2485, 0, 0.6941], ["S", "8j", 0.2221, 0.3419, 0.6921]], "relaxed_in": "r²SCAN+rVV10", "starting_structure": "a calculated one from the Alexandria database"}, "ground_state": {"method": "r²SCAN+rVV10", "program": "dft", "energy_above_hull_meV_per_atom": 41, "magnetic_order": "none"}, "notes_on_the_results": {"notes": ["At Y, Hf, S1 and S2, a coarser mesh of k-points may change the gradient by up to a quarter, or by 0.04 × 10²¹ V/m² where it is small.", "The remaining notes are on the crystal's structure and ground state.", "The ground state's Fermi level lies about 0.4 eV above a gap of about 2.4 eV, with 1 electron between them for every 12 atoms."]}, "run_times": {"this_property": ["r²SCAN+rVV10 single point with electric field gradients, 2 runs (12 atoms): 27 s (360 k-points) and 28 s (640 k-points) on 16 vCPUs (Intel Xeon)."]}}